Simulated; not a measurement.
{"formula": "SrCa2BiN", "space_group": "P4/mmm", "property": "point defect", "of": {"defect": "Li on Sr's site"}, "method": {"name": "DD-RSH-CAM supercell at one k-point, with the atoms held where r²SCAN+rVV10 left them after a search in PBEsol, and corrected for its size", "program": "VASP 6.6.1, with our DFT code for the band gap and the permittivities, and pydefect 0.10.1 for the correction", "known_error": "Four deep acceptors' levels were 0.4 to 1.2 eV deeper than measured."}, "notes": ["Only the nearest neighbours are listed, so longer bonds may be left out.", "A shallow level's depth isn't the hybrid's own, since the model takes its mass and permittivity from the study in r²SCAN.", "The remaining notes are on the crystal's structure and ground state.", "The ground state's two gaps alone don't show whether spin–orbit coupling has inverted the bands.", "Without spin–orbit coupling, the gap in r²SCAN+rVV10 of a compound of Pb, Bi or Po can be far wider than the real one, as it is in PbTe and Bi₂Te₃.", "With spin–orbit coupling a gap in r²SCAN+rVV10 is usually too narrow, unless the bands are inverted, so it needn't be nearer the real one than the gap without."], "caution": "Some of these results are doubtful; see the notes after them.", "values": {"host_band_gap_eV": 0.83, "stable_charges": [0, -1], "transition_levels": [{"charges": "0/-1", "above_valence_band_eV": 0.0, "below_conduction_band_eV": 0.83, "kind": "shallow acceptor"}]}, "structure": {"cell": {"a": 4.905, "c": 5.155}, "sites": [["Sr", "1a", 0, 0, 0], ["Ca", "2e", 0, 0.5, 0.5], ["Bi", "1c", 0.5, 0.5, 0], ["N", "1b", 0, 0, 0.5]], "relaxed_in": "r²SCAN+rVV10", "starting_structure": "a calculated one from the Alexandria database"}, "ground_state": {"method": "r²SCAN+rVV10", "program": "our DFT code", "energy_above_hull_meV_per_atom": 20, "magnetic_order": "none"}, "notes_on_the_results": {"notes": ["Those differ slightly, which adds to the error of any difference between the runs, and can by itself fail a check.", "Charges from +1 to −1 were calculated, in a supercell of 50 atoms whose images lie 11.1 Å apart. There, at one mean-value k-point, away from Γ, VASP relaxed ten defect structures with PBEsol, and then, with r²SCAN+rVV10, the best at each charge that the defect held. A relaxation stops, often at its first step in the second functional, once it is predicted to gain under 4 meV more in the first or 8 meV in the second, and that gain is counted. One that runs out of steps may have up to 50 meV left. The size correction (after Kumagai and Oba) uses a static permittivity of 24 to 31 by axis, from our DFT code's perturbation theory with r²SCAN. That functional gives this crystal a direct gap of only 0.51 eV, so the permittivity is a rough one, from a coarse k-mesh that avoids the points of high symmetry.", "VASP then ran DD-RSH-CAM on two of the defect's structures and on the perfect cell, with the atoms held. Those are the states that were stable in r²SCAN or might become so, and the hybrid hasn't tested any other charge. The valence-band top is the perfect cell's highest level, moved by r²SCAN's step from its k-point to the true top, and the gap of 0.8 eV is DD-RSH-CAM's by our DFT code. These values leave out spin–orbit coupling, which narrows the ground state's gap by 0.30 eV. DD-RSH-CAM's share of exact exchange falls from 100% at short range to 10% at long range, which is the inverse of the crystal's electronic permittivity, and is half way between at 0.4 Å.", "As the Fermi level rises through the gap, the defect's charge goes from 0 to −1. (0/−1) is shallow: no deeper state of its hole was found, and a hydrogen-like model with a calculated band mass of 0.22 free-electron masses binds it by under 0.01 eV. No positive state was found to be stable in the gap.", "Counting from the valence-band top, the study from r²SCAN+rVV10's energies, in HSE06's gap of 0.8 eV, has (0/−1) shallow, under 0.01 eV from the valence-band top by a hydrogen-like model.", "At a charge of −1, it has 2 N at 2.46 to 2.59 Å and 4 Bi at 3.46 Å, where Sr had 2 N at 2.58 Å and 4 Bi at 3.47 Å.", "In DD-RSH-CAM some of the charge is in a band at a charge of 0, so that state is left out.", "These further numbers aren't settled. A state at a charge of 0 isn't counted, since some of the charge is in a band. If it is counted, then by DD-RSH-CAM's own states, at 0 and −1, (0/−1) lies 0.10 eV inside the valence band. The energy of so spread a hole depends on the cell. At its one k-point, the perfect crystal's highest filled level lies 0.41 eV below the valence-band top, and the hole gains up to 0.17 eV by exchange with itself."]}, "run_times": {"this_property": ["Our DFT code, r²SCAN DFPT permittivity and Born charges with their ground state (5 atoms, 320 k-points, 3,211-point k-mesh for the density and further k-points of its own for the field's response): 25 s on 16 vCPUs (AMD EPYC).", "Our DFT code, RPA@r²SCAN dielectric matrix at one q-point with its ground state (5 atoms, 4 k-points, 1,113 empty bands, 150 eV screening cutoff): 13 s on 16 vCPUs (Intel Xeon).", "Our DFT code, DD-RSH-CAM single point (5 atoms, 128 k-points): 17 s on 16 vCPUs (Intel Xeon).", "Our DFT code, r²SCAN single point, 2 runs (5 atoms): 6 s (5×5×5 k-mesh) and 8 s (320 k-points) on 4 vCPUs (AMD EPYC).", "Our DFT code, r²SCAN single point with band energies, 2 runs (5 atoms, 192 k-points): 6 s (bands at 3 k-points) and 10 s (bands at 113 k-points) on 4 vCPUs (AMD EPYC).", "Our DFT code, HSE06 single point (5 atoms, 128 k-points): 16 s on 16 vCPUs (Intel Xeon).", "Our DFT code, r²SCAN single point with band energies (5 atoms, 216 k-points, bands at 4 k-points): 5 s on 4 vCPUs (Intel Xeon).", "Our DFT code, r²SCAN DFPT permittivity and Born charges with their ground state (5 atoms, 5×5×5 k-mesh): 3.0 min on 4 vCPUs (Intel Xeon).", "Our DFT code, r²SCAN DFPT Γ-point phonons with their ground state (5 atoms, 5×5×5 k-mesh): 9.0 min on 4 vCPUs (Intel Xeon).", "pydefect, finite-size charge corrections, 10 runs: 2 to 3 s each on 4 vCPUs (AMD EPYC), summing to 26 s.", "Its runs, timed or not, include those on the perfect crystal, and the semilocal search for the defect's structures."]}}